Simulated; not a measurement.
{"property": "core-level binding energies and their shifts (XPS)", "surface": "hydroxylated monoclinic HfO₂(-111), with 2.3 terminal OH and 2.3 bridging OH per nm²", "species": "acetone (acetone), adsorbed whole. Its O is bonded to 1 Hf of the surface; 1 of its C is bonded to 1 O of the surface. Within the slab 1 Hf–O bond opened and 1 Hf–O bond formed.", "structure_from": "r²SCAN+rVV10 in our DFT code relaxed it, after a search with a learned potential. It's the lowest structure found in which the adsorbate stays whole, and its reactions, which may lead lower, weren't searched for. In that functional it lies at -1.34 eV from the clean slab and the free adsorbate.", "series": ["Core levels after adsorption of aldehydes and ketones on hydroxylated monoclinic HfO₂(-111), with 2.3 terminal OH and 2.3 bridging OH per nm², changing the groups on the carbonyl", "Core levels after adsorption of acetone on hydroxylated crystalline oxides, changing the oxide", "Core levels after adsorption of acetone on the metals, nitrides and oxides that meet in selective deposition, changing the surface", "Core levels after adsorption of acetone on monoclinic HfO₂(-111), changing how the surface is ended"], "slab": "The slab was cut from the bulk crystal, with 3 trilayers, of which the lowest is held. Water was split on it, at places that were sought with the learned potential PET-MAD and ranked in r²SCAN+rVV10. Its back has the same ending, which is held too. Here its cell has 18 H, 79 O, 36 Hf and 3 C in all, on 1.31 nm², which makes 0.76 of the added species per nm². A terminal OH can lean over to bridge two Hf at almost no change of energy, so an adsorbate can move it. On the like face of ZrO₂ every OH is bridging.", "definition": "A binding energy is the energy that takes one electron out of that atom's core shell, with the other electrons relaxed and the nuclei held, as in the main line of an X-ray photoelectron spectrum (XPS). It counts from the clean face's vacuum level, with the substrate's own lines held where they are on the clean face, as spectra are aligned in practice. A measured spectrum counts from the sample's Fermi level, and so lies several eV lower, so it's the distances between the lines here, the substrate's included, that compare with one. A shift is this line less the other, so that a positive one is a higher binding energy. Its initial-state part is the change in the depth of the shell's Kohn–Sham level without a hole, and its final-state part is the rest, which is negative where the hole is better screened. Satellites, multiplets and vibrations are left out.", "method": "Plane-wave PAW DFT in VASP 6.6.1, in r²SCAN, HSE06 and PBEsol, all on that one structure, with a cutoff of 450 eV, real-space projectors, Gaussian smearing of 0.05 eV, the Γ point, and the Coulomb kernel cut off across the vacuum. The PAW files are H, O, Hf_sv_GW and C. Each energy is the difference of two self-consistent total energies, with and without the hole (ΔSCF). The hole is spherical and has no spin, and the rest of the core is frozen. The runs have no spin. The electron leaves the slab. Our own classical correction turns the thin slab, with a hole in every cell, into a thick solid with one hole. It treats the hole as a charge in a layered dielectric (after Komsa and Pasquarello, Phys. Rev. Lett. 110, 095505, 2013), whose permittivity is the slab's own answer to a field in r²SCAN. With a hole the bands' fillings are held, with few or no empty bands, so VASP's warnings of too few bands and of their order are expected. The energy is minimised until a step gains under 3 meV, or for at most 16 steps (twice, if those still gain over 30), in PBEsol from the ground state's orbitals, and then in each other functional from the last one's. That aims at the state which grows out of the ground state, though where the hole pulls an empty level down, electrons can drift into it. Charges are Bader's, from critic2, and count the hole's own. They're only a rough guide to a shift, since a hole makes its atom's basin swell, and the border between two atoms of one element moves easily. So a species' gain of Bader electrons overstates what the hole draws from the slab, most of all where its atom is bonded to the surface. A bond here is a distance within about 0.4 Å of the sum of two covalent radii.", "scale": "The calculation gives only differences, so each functional is made to match one measured line of each element, which no shift depends on: O 1s at 539.9 eV in H2O gas (as given by Ozaki et al., 2016); C 1s at 290.84 eV in CH4 gas (as given by Wang and Chong, 2025); Hf 4f7/2 at 14.2 eV from the Fermi level in hafnium (as given by the X-Ray Data Booklet), with HSE06 made to match r²SCAN on HfCl4 gas instead. ", "known_errors": "Our lab check was on OH, water and small molecules on oxides, half of them on TiO₂. r²SCAN missed 14 measured shifts between two lines of one element in one sample by 0.30 eV on average, or 11% of their mean size (HSE06 by 0.31 eV and PBEsol by 0.29 eV), and by 1.1 at most, and had the right sign in 14 of the 14 of 0.2 eV or more. It missed 4 distances between lines of unlike elements by 0.34 eV on average, or 0.16% (HSE06 by 0.26 eV and PBEsol by 0.53 eV), and by 0.5 at most. That met our own marks. It had no case like this one, with such a species on this sort of substrate, so these values' errors may be larger. A transition metal's own line in a compound is less sure: r²SCAN missed 6 measured shifts of Ti, Cr, Fe and Co between gases by 0.45 eV on average, or 18% (HSE06 by 0.30 eV). The scale of Hf is set in a metallic crystal, and carries over to other materials less well. On such scales r²SCAN's binding energies of gases were off from measurements by -0.1 to +0.1 eV for Sn, -1.2 to -0.3 eV for Ti, -1.1 to -0.3 eV for Cr, +0.3 to +0.4 eV for Fe and +0.2 to +0.9 eV for Co (at most 0.3%), and no other element was tested. A distance between such a line and another element's has that error too, and shifts between like compounds should be surer. On the molecules by which we chose the PAW files, r²SCAN's shifts differed on average from those of all-electron PySCF, whose whole core relaxes, by 0.03 eV for O (2%; 8 molecules; 0.05 eV in the final-state part alone), 0.05 eV for C (1%; 10 molecules; 0.03 eV in the final-state part alone) and 0.04 eV for Hf (2%; 3 molecules; 0.25 eV in the final-state part alone). In tests on a few insulators and semiconductors, a line moved by 0.03 eV on average and 0.16 at most with the holes twice as far apart, at the same coverage (21 holes, in PBEsol); by 0.03 eV on average and 0.10 at most with a thicker slab (9 holes, in PBEsol); by 0.01 eV on average and 0.08 at most with a finer k-mesh (15 holes, in PBEsol); by 0.03 eV on average and 0.13 at most with a cutoff of 600 eV and exact projectors (9 holes, in r²SCAN). Between our thin slabs of one compound, the distance of the substrate's own lines from each other varies by up to about 0.4 eV (0.7 in SrTiO₃). No shift of a surface species from a free molecule was checked against measurements, and such a one also has the error of the face's vacuum level. The lines are for this coverage, and include the field of the species in the other cells. In three PBEsol tests outside metals, a quarter of the coverage moved a line by 0.14 to 0.37 eV, or 14 to 27% of the species' change to the vacuum level. A line also depends on its structure: bonds 0.02 Å shorter moved one molecule's Hf 4f by 0.22 eV.", "substrate": {"about": "Its own lines are of a hole on one atom near the clean slab's middle, which is only 5 Å under its outermost atoms, moved by their initial-state shifts to the mean of that element's atoms there.", "binding_energy_eV": {"Hf 4f7/2": {"r²SCAN": 21.33, "HSE06": 21.31, "PBEsol": 20.97}, "O 1s": {"r²SCAN": 535.2, "HSE06": 535.2, "PBEsol": 535.35}}, "standard_deviation_of_those_atoms'_levels_in_r²SCAN_eV": {"Hf": 0.05, "O": 0.21}, "electronic_permittivity_in_the_slab's_middle_in_r²SCAN": 4.5, "change_of_the_vacuum_level_from_the_clean_face's_in_r²SCAN_eV": -0.5}, "lines": [{"line": "O 1s", "atom": "O1", "which_is": "O in acetone, bonded to C, and to Hf of the surface", "atoms_like_it_with_itself": 1, "bond_lengths_ang": {"C": [1.36], "surface Hf": [2.04]}, "height_over_the_clean_face's_outermost_heavy_atom_ang": 0.1, "binding_energy_eV": {"r²SCAN": 536.02, "HSE06": 535.99, "PBEsol": 536.11}, "shifts": [{"from": "the substrate's own line", "eV": {"r²SCAN": 0.82, "HSE06": 0.8, "PBEsol": 0.76}, "initial-state_part_in_r²SCAN_eV": -0.03, "final-state_part_in_r²SCAN_eV": 0.85}, {"from": "free acetone's O bonded to C", "eV": {"r²SCAN": -1.76, "HSE06": -1.8, "PBEsol": -1.78}, "initial-state_part_in_r²SCAN_eV": 0.09, "final-state_part_in_r²SCAN_eV": -1.85}], "in_r²SCAN": {"bader_charge_without_and_with_the_hole_e": [-1.26, -0.73], "species'_gain_of_bader_electrons_with_the_hole": 0.29, "correction_for_the_hole's_images_already_included_eV": 2.55}}, {"line": "C 1s", "atom": "C2", "which_is": "C in acetone, bonded to O and 2 C, and to O of the surface", "atoms_like_it_with_itself": 1, "bond_lengths_ang": {"O": [1.36], "C": [1.52, 1.52], "surface O": [1.53]}, "height_over_the_clean_face's_outermost_heavy_atom_ang": 1.0, "binding_energy_eV": {"r²SCAN": 293.18, "HSE06": 293.35, "PBEsol": 293.15}, "shifts": [{"from": "free acetone's C bonded to O and 2 C", "eV": {"r²SCAN": -0.52, "HSE06": -0.48, "PBEsol": -0.55}, "initial-state_part_in_r²SCAN_eV": 1.26, "final-state_part_in_r²SCAN_eV": -1.78}], "in_r²SCAN": {"bader_charge_without_and_with_the_hole_e": [1.04, -0.08], "species'_gain_of_bader_electrons_with_the_hole": 0.53, "correction_for_the_hole's_images_already_included_eV": 2.69}}, {"line": "C 1s", "atom": "C3", "which_is": "C in acetone, bonded to 3 H and C", "atoms_like_it_with_itself": 2, "bond_lengths_ang": {"H": [1.09, 1.09, 1.09], "C": [1.52]}, "height_over_the_clean_face's_outermost_heavy_atom_ang": 1.6, "binding_energy_eV": {"r²SCAN": 289.96, "HSE06": 289.99, "PBEsol": 289.92}, "shifts": [{"from": "free acetone's C bonded to 3 H and C", "eV": {"r²SCAN": -1.17, "HSE06": -1.17, "PBEsol": -1.21}, "initial-state_part_in_r²SCAN_eV": 0.08, "final-state_part_in_r²SCAN_eV": -1.25}], "in_r²SCAN": {"bader_charge_without_and_with_the_hole_e": [0.04, -1.11], "species'_gain_of_bader_electrons_with_the_hole": 0.17, "range_of_the_like_atoms'_initial-state_shifts_from_this_one_eV": [0.0, 0.21], "correction_for_the_hole's_images_already_included_eV": 2.79}}, {"line": "Hf 4f7/2", "atom": "Hf4", "which_is": "surface Hf bonded to 6 O, and to O of the species", "atoms_like_it_with_itself": 1, "bond_lengths_ang": {"O": [2.07, 2.14, 2.16, 2.17, 2.18, 2.3], "species O": [2.04]}, "height_over_the_clean_face's_outermost_heavy_atom_ang": -2.0, "binding_energy_eV": {"r²SCAN": 21.3, "HSE06": 21.29, "PBEsol": 20.94}, "shifts": [{"from": "the substrate's own line", "eV": {"r²SCAN": -0.02, "HSE06": -0.01, "PBEsol": -0.03}, "initial-state_part_in_r²SCAN_eV": -0.11, "final-state_part_in_r²SCAN_eV": 0.09}], "in_r²SCAN": {"bader_charge_without_and_with_the_hole_e": [2.65, 2.8], "correction_for_the_hole's_images_already_included_eV": 2.33}}, {"line": "O 1s", "atom": "O5", "which_is": "surface O bonded to H and Hf, and to C of the species", "atoms_like_it_with_itself": 1, "bond_lengths_ang": {"H": [0.97], "Hf": [2.28], "species C": [1.53]}, "height_over_the_clean_face's_outermost_heavy_atom_ang": 0.3, "binding_energy_eV": {"r²SCAN": 538.12, "HSE06": 538.13, "PBEsol": 538.11}, "shifts": [{"from": "the substrate's own line", "eV": {"r²SCAN": 2.91, "HSE06": 2.94, "PBEsol": 2.76}, "initial-state_part_in_r²SCAN_eV": 1.82, "final-state_part_in_r²SCAN_eV": 1.09}], "in_r²SCAN": {"bader_charge_without_and_with_the_hole_e": [-1.22, -0.81], "correction_for_the_hole's_images_already_included_eV": 2.58}}, {"line": "Hf 4f7/2", "atom": "Hf6", "which_is": "surface Hf bonded to 7 O", "atoms_like_it_with_itself": 1, "bond_lengths_ang": {"O": "2.06 to 2.29"}, "height_over_the_clean_face's_outermost_heavy_atom_ang": -1.6, "binding_energy_eV": {"r²SCAN": 21.61, "HSE06": 21.61, "PBEsol": 21.24}, "shifts": [{"from": "the substrate's own line", "eV": {"r²SCAN": 0.28, "HSE06": 0.31, "PBEsol": 0.27}, "initial-state_part_in_r²SCAN_eV": 0.15, "final-state_part_in_r²SCAN_eV": 0.13}], "in_r²SCAN": {"bader_charge_without_and_with_the_hole_e": [2.68, 2.83], "correction_for_the_hole's_images_already_included_eV": 2.32}}], "agreement_of_the_functionals": {"shifts_whose_sign_they_agree_on": 6, "shifts_whose_sign_they_disagree_on": 0, "other_shifts_within_0.1_eV_of_zero_in_one_or_more": 1, "their_mean_span": "0.06 eV, or 6% of the shifts' mean size"}, "clean_face's_top_atoms'_binding_energies_in_r²SCAN_eV": ["O bonded to H and Hf, 0.0 Å deep: 535.96", "Hf bonded to 7 O, 1.9 Å deep: 21.28", "Hf bonded to 7 O, 2.2 Å deep: 21.59", "O bonded to H and 2 Hf, 0.6 Å deep: 536.22", "O bonded to 3 Hf, 1.3 Å deep: 534.75", "O bonded to 3 Hf, 1.2 Å deep: 535.15", "Hf bonded to 6 O, 1.9 Å deep: 21.52", "O bonded to 4 Hf, 2.8 Å deep: 535.51", "O bonded to 3 Hf, 2.0 Å deep: 534.75", "O bonded to 3 Hf, 1.7 Å deep: 535.11", "O bonded to 3 Hf, 3.2 Å deep: 535.19"], "structure": {"about": "In Å, with z along the outward normal. The atoms with lines are numbered, and the rest of the species and the slab's nearest atoms follow.", "cell_ang": [[11.87, 0.0, 0.0], [-4.945, 11.033, 0.0], [0.0, 0.0, 24.0]], "atoms": ["O1 0.00 0.00 0.00", "C2 0.85 0.56 0.91", "C3 1.80 -0.45 1.53", "Hf4 0.08 0.19 -2.03", "O5 1.74 1.58 0.21", "Hf6 3.03 1.71 -1.67", "C 0.07 1.37 1.93", "H -0.58 0.69 2.49", "H 0.73 1.87 2.63", "H -0.56 2.10 1.42", "H 2.41 0.02 2.30", "H 2.46 -0.84 0.76", "H 1.22 -1.26 1.97", "H 1.41 2.47 0.36", "O 4.05 0.80 -3.21", "O 4.29 3.31 -2.02", "O -1.91 -0.37 -1.96", "O 1.27 1.80 -2.88", "O 0.43 -1.81 -2.72", "O 4.75 0.92 -0.69", "O 2.15 -0.28 -1.62", "O -1.04 2.03 -1.87", "O 1.95 3.68 -1.24", "O -0.31 0.19 -4.30", "H -1.01 -2.10 -0.22", "H 5.26 1.66 -0.28", "Hf 2.55 -2.26 -2.03", "O -1.53 -2.77 -0.69", "O -0.87 4.61 -0.71", "Hf 5.77 -0.08 -2.30", "Hf -3.05 1.45 -2.00", "Hf 0.80 -1.65 -4.82", "O 4.56 -1.69 -1.82", "Hf 0.18 3.62 -2.33", "Hf 3.21 5.15 -2.02", "Hf 0.96 1.73 -5.07", "O 2.93 2.33 -5.21"]}, "run_times": ["the ground state of a slab in VASP, in PBEsol and then r²SCAN and then HSE06, with its answer to a field (136 atoms): 3,344 s on 16 vCPUs (AMD EPYC).", "a core hole of a slab in VASP, in PBEsol and then r²SCAN and then HSE06, 6 runs (136 atoms): 1,852 to 3,069 s each on 16 vCPUs (AMD EPYC, Intel Xeon)."]}